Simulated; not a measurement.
{"formula": "InGaAs2", "space_group": "I-42d", "property": "point defect", "of": {"defect": "In vacancy"}, "method": {"name": "HSE06 supercell at one k-point, with the atoms held where r²SCAN+rVV10 left them after a search in PBEsol, and corrected for its size", "program": "VASP 6.6.1, with our DFT code for the band gap and the permittivities, our DFT code for the step to the valence-band top, and pydefect 0.10.1 for the correction", "known_error": "This sort of defect wasn't checked systematically, but donors' levels deeper than 0.1 eV were 0.3 eV from measured ones on average, and anion vacancies' 0.5 eV. Any check of this hybrid's levels against measurement, here or in the notes, used r²SCAN's step from the supercell's highest filled level to the valence-band top. None was repeated with the hybrid's own step, which is used here. That step is calculated in our DFT code, and is taken to be the same in VASP."}, "notes": ["The remaining notes are on the crystal's structure and ground state.", "Only estimates put some other structures of this formula higher, so one may still be lower. They rest partly on a stored DFT result in VASP's r²SCAN+rVV10, shifted by a fit to the scale of our DFT code's r²SCAN+rVV10, and partly on a structure that a learned potential relaxed, and DFT didn't."], "caution": "Some of these results are doubtful; see the notes after them.", "values": {"host_band_gap_eV": 0.86, "stable_charges": [3, 1, -3], "transition_levels": [{"charges": "+3/+1", "above_valence_band_eV": 0.17, "below_conduction_band_eV": 0.7}, {"charges": "+1/-3", "above_valence_band_eV": 0.64, "below_conduction_band_eV": 0.22}]}, "structure": {"cell": {"a": 5.875, "c": 11.654}, "sites": [["In", "4a", 0, 0, 0], ["Ga", "4b", 0, 0, 0.5], ["As", "8d", 0.2757, 0.25, 0.125]], "relaxed_in": "r²SCAN+rVV10", "starting_structure": "a calculated one from the Alexandria database"}, "ground_state": {"method": "r²SCAN+rVV10", "program": "our DFT code", "energy_above_hull_meV_per_atom": 8, "magnetic_order": "none"}, "notes_on_the_results": {"notes": ["Charges from +3 to −3 were calculated, in a supercell of 48 atoms whose images lie 11.0 Å apart. There, at one mean-value k-point, away from Γ, VASP relaxed about 23 defect structures with PBEsol, and then, with r²SCAN+rVV10, the best at each charge that the defect held. A relaxation stops, often at its first step in the second functional, once it is predicted to gain under 4 meV more in the first or 8 meV in the second, and that gain is counted. One that runs out of steps may have up to 50 meV left. The size correction (after Kumagai and Oba) uses a static permittivity of 13.8 to 13.9 by axis, from our DFT code's perturbation theory with r²SCAN. That functional gives this crystal a direct gap of only 0.53 eV, so the permittivity is a rough one, from a coarse k-mesh that avoids the points of high symmetry.", "VASP then ran HSE06 on six of the defect's structures and on the perfect cell, with the atoms held. Those are the states that were stable in r²SCAN or might become so, and the hybrid hasn't tested any other charge. The valence-band top is the perfect cell's highest level, moved by HSE06's own step from its k-point to the true top, and the gap of 0.9 eV is HSE06's by our DFT code. The step from the perfect cell's highest filled level to the valence-band top is 0.23 eV, by two HSE06 runs in our DFT code on r²SCAN+rVV10's structures: the perfect supercell at its one k-point, and the crystal's own cell on a k-mesh. Having only one k-point shifts that level, usually downwards through the exact exchange, and counting the step from it cancels that error.", "As the Fermi level rises through the gap, the defect's charge goes from +3 to +1, then −3. (+3/+1) lies 0.17 eV above the valence-band top and 0.70 eV below the conduction-band bottom. It takes more than one electron at once (negative U), and there the charge +2 lies 0.15 eV higher. (+1/−3) lies 0.64 eV above the valence-band top and 0.22 eV below the conduction-band bottom. It takes more than one electron at once (negative U), and there the charge 0 lies 0.22 eV higher by a hydrogen-like estimate, −1 lies 0.17 eV higher and −2 lies 0.43 eV higher by a hydrogen-like estimate.", "At a charge of −3, its 4 nearest As (at first 2.63 Å away) move about 0.35 Å inwards. At a charge of +1, one As atom nearby moves 2.6 Å, into the empty site, and then has 3 As at 2.49 to 2.54 Å. At a charge of +3, one As atom nearby moves 2.5 Å, into the empty site, and then has 3 As at 2.49 to 2.52 Å.", "Where this defect's charge is +3, an atom has left its site, or a carrier lies some way off, so the defect has no clear centre. The size correction's point charge is then put at whichever of several places, among the defect's parts, makes the correction largest. One point charge describes so extended a defect only roughly, so that energy and its levels are less sure.", "At a charge of −1 or above, the vacancy's holes can bond the anions around it in many ways. So further starting structures brought those anions together, or moved one towards the empty site. The most promising new structures, if any, were also relaxed in r²SCAN+rVV10, and count where it finds them clearly lower. A still lower one isn't ruled out. That near the valence-band top, and at so high a charge, (+3/+1) may not lie in the gap at all, given the error of the correction for the cell's size. That near the conduction-band bottom, and at so high a charge, (+1/−3) may not lie in the gap at all, given the error of the correction for the cell's size.", "At a charge of +1 and +3 it has in effect become As on In's site beside a vacancy of As. No barrier to that change was calculated, so a plain vacancy may persist, with other levels. Only the nearest neighbours are listed, so longer bonds may be left out.", "The remaining notes are on the crystal's structure and ground state.", "At its size, the gap in r²SCAN+rVV10 is typically 20 to 40% too narrow, by our tests, and can be under half the real one."]}, "run_times": {"this_property": ["Our DFT code, r²SCAN single point, 2 runs (8 atoms): 7 s (75 k-points) and 13 s (200 k-points) on 4 vCPUs (AMD EPYC).", "Our DFT code, r²SCAN single point with band energies, 3 runs (8 atoms): from 10 s (5×5×5 k-mesh, bands at 4 k-points) to 21 s (147 k-points, bands at 70 k-points) on 4 vCPUs (AMD EPYC), summing to 42 s.", "Our DFT code, HSE06 single point (8 atoms, 75 k-points): 31 s on 16 vCPUs (AMD EPYC).", "Our DFT code, r²SCAN DFPT permittivity and Born charges with their ground state (8 atoms, 75 k-points): 9.6 min on 4 vCPUs (AMD EPYC).", "Our DFT code, r²SCAN DFPT Γ-point phonons with their ground state (8 atoms, 75 k-points): 8.4 min on 16 vCPUs (AMD EPYC).", "pydefect, finite-size charge corrections, 31 runs: 2 to 5 s each on 4 vCPUs, summing to 90 s.", "Our DFT code, HSE06 single point of the perfect supercell for the step to the valence-band top (48 atoms, 1 k-point): 11 s on 16 vCPUs (Intel Xeon).", "Our DFT code, HSE06 single point with band edges for the step to the valence-band top (8 atoms, 125 k-points): 9 s on 16 vCPUs (Intel Xeon).", "Its runs, timed or not, include those on the perfect crystal, and the semilocal search for the defect's structures."]}}